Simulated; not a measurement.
{"formula": "NbCoIrAl", "space_group": "F-43m", "property": "magnetocrystalline anisotropy and orbital moments", "method": {"name": "r²SCAN with spin–orbit coupling, by second variation with a local stand-in for r²SCAN's exchange–correlation kernel in the spins' response", "program": "dft", "known_error": "We haven't tested its orbital moments against measurements."}, "notes": ["Orbital moments are means over a site's atoms, within atomic spheres, in second variation, and positive where parallel to the atom's spin.", "The finest k-mesh has 729 points, with 45 empty bands and a smearing of 0.1 eV.", "The remaining notes are on the crystal's structure and ground state.", "r²SCAN can give a metal moments that are too large, or that the real one lacks, and can choose the wrong order."], "structure": {"cell": {"a": 6.128}, "sites": [["Nb", "4a", 0, 0, 0], ["Co", "4c", 0.25, 0.25, 0.25], ["Ir", "4d", 0.75, 0.75, 0.75], ["Al", "4b", 0.5, 0.5, 0.5]], "relaxed_in": "r²SCAN", "starting_structure": "a calculated one from the Open Quantum Materials Database"}, "values": {"anisotropy_constant_MJ_per_m3": null, "spin_magnetisation_T": 0.4, "orbital_moments_μB": {"spins along a": {"Nb": -0.004, "Co": 0.026, "Ir": 0.007}}}, "ground_state": {"method": "r²SCAN", "program": "dft", "energy_above_hull_meV_per_atom": 0, "magnetic_order": "ferromagnetic"}, "notes_on_the_results": {"notes": ["Spin–orbit coupling is added to the collinear state by second variation. In r²SCAN the spin moments within atomic spheres are Nb 0.13, Co 1.73, Ir 0.20 μB.", "The crystal and its order are cubic, so to second order in the coupling no direction is favoured. The fourth-order constant that is left isn't calculated. In a metal it is usually some hundredths of a MJ/m³, but can be much more where an atom has a large orbital moment."]}, "run_times": {"this_property": ["r²SCAN single point with force-theorem magnetic anisotropy (4 atoms, 9×9×9 k-mesh, spin-polarised): 24 s on 4 vCPUs (AMD EPYC)."]}}